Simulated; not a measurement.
{"formula": "MgZr2Mn", "space_group": "P4/mmm", "property": "orbital make-up of the electronic states", "method": {"name": "r²SCAN, with Löwdin's projections of the states", "program": "our DFT code", "known_error": "In our tests on 61 crystals, our DFT code and VASP agreed within 0.05 eV on a centre and 1 point on a share nine times in ten, but another choice of orbitals often changes a share by 10 to 60% of itself, and typically moves a centre by 0.1 eV, or by 0.3 for an early metal's d and 0.7 for a metal's p."}, "notes": ["Our DFT code projects the states on free atoms' orbitals, made orthogonal by Löwdin's method, and our own script averages over energy, so counts and shares are approximate.", "A shell's centre is the mean energy of the middle 80% of its filled states, over all its element's atoms, and its marks are the means around their 10% and 90% points. Its count includes its share of the bonds, so a formally empty shell has one too.", "Energies are from the Fermi level, and states are counted down to −12 eV, or −17 for Zr 4d. A shell may have gaps between its marks, so its centre is a mean and needn't be a level. Weight in a distant band can pull a mark far out, and the centre too.", "Densities of states are of both spins, and are converged to about 5%, except beside narrow peaks and in dips. Those at the Fermi level are averaged over about 0.1 eV, so beside a steep edge they take in its tail.", "The rest of the states lies in shells that aren't named, such as most elements' outer s, or in no orbital, as between the atoms. Most metals' empty p shells aren't projected on, so their neighbours' counts and shares take in part of that weight.", "The remaining notes are on the crystal's structure and ground state.", "r²SCAN can give a metal moments that are too large, or that the real one lacks, and can choose the wrong order."], "caution": "The crystal's structure or ground state is in some doubt; see the notes after the results.", "structure": {"cell": {"a": 3.05, "c": 9.006}, "sites": [["Mg", "1a", 0, 0, 0], ["Zr", "2h", 0.5, 0.5, 0.2831], ["Mn", "1b", 0, 0, 0.5]], "relaxed_in": "r²SCAN", "starting_structure": "a calculated one from the Alexandria database"}, "values": {"filled_shells": {"Zr 4d": {"electrons_per_atom": 3.4, "centre_eV": -1.58, "lower_mark_eV": -3.4, "upper_mark_eV": -0.4}, "Mn 3d": {"electrons_per_atom": 5.5, "centre_eV": -2.85, "lower_mark_eV": -3.7, "upper_mark_eV": -1.1}}, "states_at_the_fermi_level_per_eV_per_atom": 0.67, "mean_states_per_eV_per_atom_in_ranges_from_the_fermi_level": {"−1.5 to 0 eV": 0.94, "−0.3 to 0 eV": 0.72, "0 to 0.3 eV": 0.65, "0 to 1.5 eV": 1.05}, "shares_at_the_fermi_level_percent": {"Zr 4d": 61, "Mn 3d": 10, "the rest": 29}, "states_at_the_fermi_level_per_eV_per_atom_of_its_element": {"Zr 4d": 0.82, "Mn 3d": 0.26}}, "ground_state": {"method": "r²SCAN", "program": "our DFT code", "energy_above_hull_meV_per_atom": 67, "magnetic_order": "ferromagnetic", "kind_of_order_is_decided_in_this_method": false}, "notes_on_the_results": {"notes": ["Within 1.5 eV of the Fermi level the density of states, per eV and atom and averaged over about 0.1 eV, is highest (1.69) at +1.20 eV. It stays above half of that from +0.53 to +1.48 eV. Within 1.5 eV of the Fermi level it is lowest (0.63) at +0.35 eV.", "The remaining notes are on the crystal's structure and ground state.", "The magnetic order is undecided, since the lowest states are too close to rank with confidence."]}, "run_times": {"this_property": ["Our DFT code, r²SCAN single point with density of states (4 atoms, 576 k-points, 3,528-point k-mesh for the density of states, spin-polarised): 54 s on 4 vCPUs (AMD EPYC)."]}}